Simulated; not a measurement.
{"formula": "C14H10O6S", "space_group": "P2_1/m", "property": "band gap", "method": {"name": "HSE06, without phonons or spin–orbit coupling, but for the values that name the coupling", "program": "dft", "known_error": ""}, "notes": ["Coordinates of k are in the reciprocal axes of the conventional cell."], "caution": "The crystal's structure or ground state is in some doubt; see the notes after the results.", "values": {"band_gap_eV": 3.87, "gap_type": "indirect", "valence_top_at": "zone-boundary point k = (0.5, 0, −0.5)", "conduction_bottom_at": "zone-boundary point k = (0, 0, 0.5)", "least_direct_gap_eV": 4.01, "least_direct_gap_at": "zone-boundary point k = (0, 0, 0.5)", "band_gap_with_spin_orbit_eV": 3.87}, "structure": {"cell": {"a": 4.847, "b": 22.809, "c": 5.596, "beta": 108.11}, "sites": [["C", "4f", 0.0245, 0.0984, 0.0905], ["C", "4f", 0.0664, 0.124, 0.3255], ["C", "4f", 0.1096, 0.6699, 0.6489], ["C", "4f", 0.2017, 0.6169, 0.1181], ["C", "4f", 0.228, 0.0533, 0.0546], ["C", "4f", 0.3283, 0.689, 0.8604], ["C", "4f", 0.3779, 0.6629, 0.0945], ["H", "4f", 0.0758, 0.6912, 0.4689], ["H", "4f", 0.2335, 0.5955, 0.2977], ["H", "4f", 0.2369, 0.1077, 0.4863], ["H", "4f", 0.4204, 0.5119, 0.7854], ["H", "4f", 0.5467, 0.6799, 0.2552], ["O", "2e", 0.1966, 0.25, 0.9544], ["O", "2e", 0.441, 0.25, 0.421], ["O", "4f", 0.1965, 0.0312, 0.8464], ["O", "4f", 0.4427, 0.0407, 0.2569], ["S", "2e", 0.4576, 0.25, 0.1676]], "relaxed_in": "r²SCAN+rVV10", "starting_structure": "a measured one from the Crystallography Open Database"}, "ground_state": {"method": "r²SCAN+rVV10", "program": "dft", "energy_above_hull_meV_per_atom": 209, "band_gap_eV": 3.16, "magnetic_order": "none"}, "notes_on_the_results": {"notes": ["Spin–orbit coupling doesn't change the gap in r²SCAN on this structure, and so is taken not to change HSE06's.", "The remaining notes are on the crystal's structure and ground state.", "The crystal's relaxation moved far from the starting structure.", "Its volume ends 7% smaller than in the measured structure from which it began. The calculation leaves out thermal and zero-point expansion."]}, "run_times": {"this_property": ["HSE06 single point with band energies (62 atoms, 12 k-points, bands at 6 k-points): 19 s on 16 vCPUs (AMD EPYC).", "r²SCAN single point, 2 runs (62 atoms): 6 s (20 k-points) and 11 s (60 k-points) on 16 vCPUs (AMD EPYC).", "r²SCAN single point with band energies, 2 runs (62 atoms, 20 k-points): 15 s (bands at 21 k-points) and 57 s (bands at 83 k-points) on 16 vCPUs (Intel Xeon).", "r²SCAN+SOC single point with band energies (62 atoms, 20 k-points, with a search for the band edges over many further k-points): 38 s on 16 vCPUs (Intel Xeon).", "Together these used 39 vCPU-minutes.", "Of these, the runs added for a study of the band edges with spin–orbit coupling (methods run: r²SCAN, r²SCAN+SOC) used 34 vCPU-minutes.", "A calculation may also rest on runs that weren't added for it."]}}